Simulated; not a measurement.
{"defect": "a dangling bond on C, backed by three Si", "passivant": "F", "place": "1.0 Å into the 4H-SiC from interface 2, the C face, (000-1), of 4H-SiC under nitrided SiO₂", "stack": "nitrided SiO₂ on the polar faces of 4H-SiC", "series": ["one dangling bond's passivants (at H184, a dangling bond on C, backed by three Si) in a stack of nitrided SiO₂ on the polar faces of 4H-SiC, by the passivant", "F on the dangling bonds in a stack of nitrided SiO₂ on the polar faces of 4H-SiC"], "model": "The clean cell has 283 atoms and is 11.1 × 11.1 Å in the plane. It repeats 15 Å of 4H-SiC and 12 Å of amorphous SiO₂, with no vacuum. In the plane the 4H-SiC has r²SCAN's lattice constant (a = 3.078 Å). The film is one small, fully bonded network of about 2.3 g/cm³, which stands in for the glass. It has five N atoms near interface 1, but its band edges and permittivity are taken as the pure oxide's. Interface 1 has six Si–O and five Si–N bonds to the film, with one C adatom on three Si. Interface 2 has three C–Si and three C–O bonds to the film, with eight threefold N atoms in place of C. The cell is one of 48 networks that were annealed by switching bonds under a model of springs, with three H atoms on chosen sorts of site. The learned potential PET-MAD relaxed the lowest, and r²SCAN chose among eight for a low energy, a clean gap, a small field in the channel and a usual density. The cell was aged until 47 anneals and pushes with PET-MAD proposed nothing that r²SCAN put 0.01 eV lower. r²SCAN then relaxed its atoms and its period. A real interface has many local structures, and this is only one.", "method": "Plane-wave PAW DFT in our DFT code, with waves that fade out about a cutoff of 510 eV and end at 561, the one k-point (¼, ¼, ¼) and 0.01 eV of Gaussian smearing. The meta-GGA r²SCAN and the screened hybrid HSE06 each relaxed all the atoms, at a fixed lattice. The learned potential PET-MAD, which knows no charge, relaxed 12 starts of the bare defect and 40 with the passivant, and proposed their forms. Rough neutral single points, and then the relaxed states' orbitals, suggested which charges could be stable with the Fermi level between about -1.6 and 4.7 eV on HSE06's scale below. No charge past ±4 was tried, nor past ±2 in a cell that differs from the clean one only by an O atom or an added H. r²SCAN relaxed the likeliest forms, and any that were built by rule, with the charge +1, 0 or −1 when bare and 0 with the passivant. In each charge that the passivated one held, it also relaxed any new form among the lowest two that another learned potential found from those forms and 32 or more distortions. For the passivated defect that search had two rounds, whose starts and forms are counted together, repeats included. The second had more and other distortions, and handed up to twice as many forms to r²SCAN. HSE06 relaxed the lowest of them, and further starts. Each charge's lowest state was then solved again with a free spin and a search for lower electronic states. A charge counts only if it stays at the defect, and its periodic images are removed by this study's own solution of Komsa and Pasquarello's model for layered dielectrics. The single points are only of the charges that HSE06 holds. So small a cell can't show a shallow level. A layer's band edges are calculated apart, in the same functional on a k-mesh, and lined up by the potential at its inner atoms. They are the bulk material's, and lack a thin layer's confinement, though a monolayer's are those of the lone sheet. A crystal's have r²SCAN's shift from spin–orbit coupling, which nothing else has, and a glass's lie in the tails of its bands. No energy has vibrations or temperature.", "known_errors": "Against 10 measured activation energies of H₂'s reaction with dangling bonds and of the H's loss, with zero-point terms, HSE06 was 0.35 eV off on average (16% of their size). That missed our marks, but beat predicting no change between like cases. The others' mean misses were: HISS 0.36 eV (17%), r²SCAN 0.39 eV (18%). At the Si and Ge of a channel, its barriers counted from H₂ in the gas were on average 0.33 eV too low (21%), and its energies to free an H atom 0.48 eV too high (18%). Some of the measured barriers count from H₂ dissolved in the oxide, which could move that first error by 0.1 eV (6%) either way. Those are all in Si, SiGe, SiC or SiO₂, and no other material's, passivant's or step's energy was checked. r²SCAN's anharmonic X–H stretches were on average 2.6% from 12 measured ones, some of them on free surfaces. That failed our check, as it did no better between like cases than predicting no change. Against 10 measured levels of dangling bonds at Si and SiC under SiO₂, HSE06 was 0.58 eV off on average (28% of the gap). That failed our check, as it did no better between like cases than predicting no change. On Si its +1/0 levels were on average 0.31 eV too low (28%), and its 0/−1 levels 0.13 eV too high (12%). On SiC those of a C adatom over a second-layer C, which may not be the measured centre, were 2.01 eV too high (62%). On the hollow site, which was tried afterwards, its +1/0 level was 0.43 eV too low (13%), and its 0/−1 level 0.92 eV too high (28%). Against 46 measured levels of main-group defects in bulk crystals, placed in the middle of such stacks' channels, HSE06 gave a value for 43, and was 0.13 eV off on average (7% of the gap). That missed our marks, but beat predicting no change between like cases. Against 24 measured levels of transition metals placed likewise, HSE06 was 0.18 eV off on average (13% of the gap). That passed our check. Against 9 measured levels in insulators, which are less surely assigned, HSE06 gave a value for 7, and was 0.54 eV off on average (8% of the insulator's calculated gap), mostly too low. That missed our marks, but beat predicting no change between like cases. Against 36 measured valence offsets at insulators, HSE06 was 0.73 eV off on average (36% of their size), mostly too low. That missed our marks, but beat predicting no change between like cases. HSE06's isotropic hyperfine couplings were a median of 22% from 9 measured ones. That missed our marks, but beat predicting no change between like cases. A 4×4 k-mesh moved r²SCAN's formation energies of seven defects by up to 0.03 eV (about 1%) in a stack on Si that is 12 Å wide, and a Si vacancy's by 0.18 eV (about 5%) in one of 11 Å. The search for forms had one round unless the method says two, and it can miss a lower one, above all in a glass. After one round, a harder search put some charge over 0.1 eV lower in r²SCAN in 18 of 70 random defects, by 0.55 eV on average (19% of those formation energies) and up to 1.3. After two, a third round did so in 8 of 50 others, by 0.47 eV on average (23% of those formation energies) and up to 1.0. A state with fewer than two unpaired electrons had our DFT code's light search for lower electronic states, and its standard one lowered none of 180 such states. In 139 defects, VASP's r²SCAN levels on the same structures differed by 0.02 eV on average (0.8% of the first layer's HSE06 gap). In 73 cases drawn at random, a wider search from another seed found a passivated form over 0.1 eV lower in r²SCAN for 21, by up to 3.44 eV (74% of its binding energy). In 69 cases, VASP's r²SCAN binding energy on the same structures differed by 0.03 eV on average (0.5%).", "notes": ["The stack was built round an H atom at this site, so a larger passivant may have less room than one that was there as the insulator grew.", "In each charge the search preferred forms in which the passivant stays as a cap on that atom. One with other bonds can be lower.", "The lone interstitial: In HSE06's charge +1 it brings the new bonds Si81–F284 and C96–F284. In HSE06's charge −1 it brings the new bonds Si106–F284, Si109–F284 and Si116–F284.", "Bare: At a level outside the gap of 4H-SiC, one of the two charges would in time give its carrier to those bands. It stays at the defect here, since this thin cell's gap is wider or its own atoms hold it.", "With the passivant: No other charge was run, as no form had an orbital at the defect that could take one in that range. This cell can't show a shallow level.", "The interstitial F that some binding energies count from isn't at the named place in every charge. In HSE06 its charge −1 lies 5.1 Å into the 4H-SiC."], "conventions": "Edges, levels and orbitals count from each functional's own valence edge of 4H-SiC, where that layer comes nearest to the bare defect, though a lone interstitial inside that layer counts from the edge at its own place. A built-in field makes that edge vary with depth, which moves any energy that changes the charge. A binding energy is what it takes to remove the passivant, and a reaction energy is negative where passivation gives energy off. An energy at an edge or at mid-gap has the Fermi level there in 4H-SiC, and each defect in its lowest held charge. Atoms keep their numbers in the clean stack, added ones follow those, and z runs across the layers. Each near atom is at its periodic image nearest the defect, so a bond may cross the cell's edge. An IAO charge is an atom's charge in our DFT code's intrinsic atomic orbitals.", "band_edges_eV": {"HSE06": {"4H-SiC": {"valence": 0.0, "conduction": 3.13}, "amorphous SiO₂": {"valence": -2.28, "conduction": 5.19}}, "HISS": {"4H-SiC": {"valence": 0.0, "conduction": 3.67}, "amorphous SiO₂": {"valence": -2.63, "conduction": 5.91}}, "TASK": {"4H-SiC": {"valence": 0.0, "conduction": 2.96}, "amorphous SiO₂": {"valence": -2.1, "conduction": 6.39}}, "r²SCAN": {"4H-SiC": {"valence": 0.0, "conduction": 2.6}, "amorphous SiO₂": {"valence": -1.85, "conduction": 4.51}}, "G₀W₀ from HSE06, in the bulk crystal, on HSE06's scale, with no like correction to the defect's levels": {"known_error": "G₀W₀'s edges aren't shown to be better than the hybrids'. It has no vertex terms or vibrations, its gap of Si is 1.41 eV, or 26% over the 1.12 measured at room temperature, and a start from r²SCAN made seven crystals' gaps 6 to 15% narrower.", "4H-SiC": {"valence": -0.68, "conduction": 3.01}}}, "binding_energy_eV": {"against a free F atom": {"with both in charge 0": {"HSE06": 3.57, "HISS": 3.56, "r²SCAN": 3.67}, "at the valence edge": {"HSE06": 3.57, "HISS": 3.56, "r²SCAN": 3.67}, "at mid-gap": {"HSE06": 3.57, "HISS": 3.56, "r²SCAN": 3.67}, "at the conduction edge": {"HSE06": 2.15, "HISS": 2.02, "r²SCAN": 2.4}}, "against interstitial F, as found at one place 7.3 Å into the 4H-SiC": {"at the valence edge, where HSE06 gives that the charge +1": {"HSE06": 3.41, "r²SCAN": 3.69}, "at mid-gap, where HSE06 gives that the charge −1": {"HSE06": 3.91, "r²SCAN": 3.64}, "at the conduction edge, where HSE06 gives that the charge −1": {"HSE06": 0.92, "r²SCAN": 1.06}}}, "reaction_energy_at_mid-gap_eV": {"exchanging atoms with F₂ molecules": {"HSE06": -2.79, "HISS": -2.92, "r²SCAN": -2.82}, "from HF, giving off 1/2 H₂": {"HSE06": 0.11, "HISS": 0.12, "r²SCAN": 0.0}}, "effect on the gap of 4H-SiC": {"bare, it has a deep level in the gap; with the passivant, it is neutral across the gap": ["HSE06", "HISS", "r²SCAN"]}, "lowest_held_charges_as_the_Fermi_level_rises_through_that_gap": {"bare": {"HSE06": ["0", "−1"], "HISS": ["0", "−1"], "TASK": ["0", "−1"], "r²SCAN": ["0", "−1"]}, "passivated": {"HSE06": ["0"], "HISS": ["0"], "r²SCAN": ["0"]}}, "charge_transition_levels_eV": {"bare": {"+1/0": {"HSE06": -0.21, "HISS": -0.18, "TASK": -0.36}, "0/−1": {"HSE06": 1.71, "HISS": 2.13, "TASK": 1.33, "r²SCAN": 1.33}}, "passivated": "No deep level was found."}, "agreement_of_the_functionals": {"spread_of_the_binding_energy_at_mid-gap": "0.11 eV, or 3% of HSE06's binding energy", "all_give_the_reaction_with_the_elements_one_sign": true, "all_give_one_effect_on_the_gap": true}, "bare_at_mid-gap_in_HSE06": [{"charge": "0", "net_spin_moment_mu_B": 1, "atoms": [{"atom": "C3", "bonds_angstrom": {"Si17": 1.848, "Si20": 1.86, "Si18": 1.882}, "bond_angles_degrees": [111.9, 113.8, 118.6], "iao_charge": -0.81, "iao_charge_in_the_clean_stack": -0.97}], "largest_move_of_a_host_atom_angstrom": {"within 5 Å": 0.13, "beyond": 0.06}, "hirshfeld_spins": {"C3": 0.61}, "hyperfine_couplings_MHz": [{"atom": "C3", "isotope": "C-13", "isotropic": 108.4, "principal_values": [41.5, 41.6, 242.1]}, {"atom": "Si20", "isotope": "Si-29", "isotropic": 36.0, "principal_values": [33.6, 35.9, 38.6]}, {"atom": "Si18", "isotope": "Si-29", "isotropic": 33.4, "principal_values": [31.7, 33.2, 35.5]}, {"atom": "Si17", "isotope": "Si-29", "isotropic": 33.4, "principal_values": [32.3, 32.8, 35.1]}], "localised_orbitals": [{"eV": 2.24, "spin": "down", "filling": 0.0, "share_on_the_near_atoms": 0.88, "largest_shares": {"C3": 0.56}}], "included_correction_for_periodic_images_eV": 0.0}], "passivated_in_HSE06": [{"charge": "0", "net_spin_moment_mu_B": 0, "atoms": [{"atom": "F284", "bonds_angstrom": {"C3": 1.427}, "iao_charge": -0.31}, {"atom": "C3", "bonds_angstrom": {"F284": 1.427, "Si20": 1.896, "Si17": 1.897, "Si18": 1.957}, "bond_angles_degrees": [99.9, 106.6, 107.1, 112.1, 114.4, 116.5], "iao_charge": -0.49, "iao_charge_in_the_clean_stack": -0.97}], "new_bonds_angstrom": {"C3–F284": 1.43}, "largest_move_of_a_host_atom_angstrom": {"within 5 Å": 0.21, "beyond": 0.06}, "included_correction_for_periodic_images_eV": 0.0, "near_atoms_angstrom": {"F284": [0.11, -0.04, -0.7], "C3": [-0.11, 0.04, 0.7], "Si20": [1.63, 0.52, 1.29], "Si17": [-0.6, -1.7, 1.27], "Si18": [-1.53, 1.25, 1.29], "O252": [-2.21, -0.17, -1.55], "O270": [-1.18, 2.46, -0.86], "O275": [1.71, 2.15, -0.87], "Si196": [-1.88, 1.39, -1.9], "N7": [2.85, -0.72, 0.82], "C8": [1.95, 2.3, 0.54], "Si217": [-2.29, -1.73, -1.19], "O257": [-0.96, -2.45, -1.81], "Si203": [0.53, -2.95, -1.35], "O250": [1.76, -2.1, -1.97], "C35": [1.53, 0.56, 3.14], "C32": [-0.61, -1.67, 3.13], "O224": [0.99, -0.27, -3.55], "C33": [-1.47, 1.27, 3.15]}}], "run_times": ["r²SCAN relaxation in our DFT code, 19 runs (282 to 284 atoms): 42 to 916 s each on 16 vCPUs (AMD EPYC, Intel Xeon).", "search of the defect's forms with the learned potential PET-MAD, 5 runs (282 to 284 atoms): 264 to 652 s each on 16 vCPUs (AMD EPYC).", "r²SCAN single point with a search for lower states in our DFT code, 8 runs (282 to 284 atoms): 96 to 284 s each on 16 vCPUs (AMD EPYC, Intel Xeon).", "r²SCAN rough single points on the proposed forms in our DFT code, 6 runs (282 to 284 atoms): 20 to 287 s each on 16 vCPUs (AMD EPYC, Intel Xeon).", "HSE06 relaxation in our DFT code, 5 runs (283 to 284 atoms): 272 to 1,111 s each on 16 vCPUs (AMD EPYC, Intel Xeon).", "HSE06 single point with a search for lower states in our DFT code, 5 runs (283 to 284 atoms): 31 to 35 s each on one H100.", "HSE06 relaxation in our DFT code, 3 runs (282 atoms): 13 to 24 s each on one H200.", "HSE06 single point with a search for lower states in our DFT code, 3 runs (282 atoms): 35 to 41 s each on one H200.", "HISS single point with a search for lower states in our DFT code, 4 runs (282 to 283 atoms): 47 to 64 s each on one H200.", "TASK single point with a search for lower states in our DFT code, 4 runs (282 to 283 atoms): 86 to 270 s each on 16 vCPUs (AMD EPYC).", "relaxations with a learned potential, and not DFT, 8 runs (283 to 284 atoms): 7 to 15 s each on one shared H100.", "r²SCAN single point with a search for lower states in our DFT code (283 atoms): 12 s on one H100.", "HSE06 relaxation in our DFT code (283 atoms): 14 s on one H100.", "HISS single point with a search for lower states in our DFT code (283 atoms): 48 s on one H100.", "r²SCAN relaxation in our DFT code, 2 runs (284 atoms): 10 to 12 s each on one H100."]}